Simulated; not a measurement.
{"subject": "A step of wet etching: the Sb–O bond of Sb(OH)₂–OSb(OH)₂, attacked in water by F⁻, with 3 further water molecules", "context": "The cluster is a free molecule that stands for one site of the native oxide of a III–V compound of Sb, with no lattice to hold it. The etchant is met in ammonium fluoride and buffered HF. Clusters and etchants are crossed systematically, so this needn't be a workable etch, and one step's rate isn't a film's etch rate.", "cluster_smiles": "[OH][Sb]([OH])[O:2][Sb:1]([OH])[OH]", "etchant_smiles": "[F-:3]", "numbered_atoms": "1 is the centre, 2 leaves it, and 3 or an atom like it attacks. Protons on N, O, S and halogens are free to move, so the names are of the starting forms.", "total_charge": -1, "method": {"search": "A learned potential (OrbMol-v2), with a correction for the solvent that we fitted to DFT, searched at random for the complexes, intermediates and saddles, with protons passing directly or by way of the other molecules. It kept only paths on which the named etchant breaks the named bond, though a water may bind the centre too, and which leave the cluster's other bonds whole. So an attack by another of the molecules, on another bond or on a capping group may be faster. Most of that search ran on a quicker network that we taught to copy the potential, which then refined the lowest. All structures are closed shells, so no path by way of radicals, or of the solid's own electrons and holes, was searched.", "structures_and_vibrations": "B3LYP-D4 in PySCF, in a C-PCM continuum of water with SMD's radii (but at least 2 Å for metals), then converged the lowest candidates, followed each saddle downhill to both its ends by relaxations in short steps, and gave the vibrations, by differences of its forces. Its basis is def2-SVP on H to F, and def2-TZVP on heavier atoms without the main groups' f functions, with diffuse functions on N, chalcogens and halogens. Every structure, vibration and energy here is from DFT or beyond. ", "energies": "Final energies are single points by PySCF, in the def2-TZVPD basis with density fitting, in SMD's continuum of water at 25 °C, with SMD18's radii for Br and I and at least 2 Å for each metal. Elements past Kr have def2's scalar-relativistic core potentials, and there is no other relativity, no spin–orbit coupling and no counterpoise correction. The second continuum is C-PCM, with 1.2 times the van der Waals radii (1.32 Å for H, and at least 2.4 Å for metals) and no surface tensions. The values in a vacuum are on the same structures. There most ions with two or more negative charges don't bind their last electrons, which only the basis holds in. CCSD(T) is a composite estimate of its basis limit in a vacuum, with ωB97M-V's solvation energy added: Hartree–Fock in quadruple zeta, MP2's correlation extrapolated from triple and quadruple zeta (both by PySCF), and Psi4's DLPNO-CCSD(T) less its local MP2 in triple zeta, with its normal cut-offs, but for a tight one on pairs and looser ones on triples. The bases are jun-cc-pV(n+d)Z for H, B to F and Al to Cl, cc-pwCVnZ for the d block, and aug-cc-pwCVnZ less its highest diffuse shell for the heavier p block, with core potentials from Cu on. The d block's outer cores and the heavier p block's d shells are correlated, and other cores are frozen. On 14 small reactions of ours, the local approximation was 0.014 eV (0.6% of their mean size) from canonical CCSD(T) on average, and at most 0.04 eV (3%), and bound every complex a little too weakly.", "charges_and_bond_orders": "Charges, Wiberg's bond orders (both in intrinsic atomic orbitals) and frontier levels are ωB97M-V's in SMD. Atoms are numbered by their lines in that point's own structure, and angles are in degrees.", "free_energies": "A free energy adds to each method's energy the zero-point and thermal terms of a rigid rotor and harmonic oscillator, with Grimme's free-rotor entropy for soft modes, at 1 mol/L. Each state is the lowest arrangement that was found for it, with no symmetry number or entropy of conformers, so values are for one bond. Changes of conformer and of hydrogen bonds, the moves of protons away from an intermediate's centre or within the reactants' and products' complexes, and a metal's uptake of water are all taken to be fast.", "barriers_and_rates": "The barrier is the largest rise in free energy along the path, from the separate reactants, their complex, or any intermediate that is reached before that rise's top. B3LYP-D4, with estimated thermal terms, judges which minima off the path are so reached. But where such a minimum seemed deep enough to raise the barrier, and its way in lay within about 30 kJ/mol of that top, ωB97M-V at 25 °C settles it for all methods. Every method's barrier is along the path that is lowest by ωB97M-V, which needn't be its own lowest. Rates are Eyring's, with no tunnelling or recrossing. The continuum is that of pure water at 25 °C at every temperature, which is a rough stand-in for a hot or concentrated bath, and its own entropy is counted in the energy. Bringing molecules together costs a gas's entropy here, so a barrier from the separate reactants probably grows too fast with temperature, by roughly 15 kJ/mol in 100 K, and these rates give no reliable activation energy."}, "known_errors": "These calculations missed their check against measurements, in every method. On 31 measured rates of molecules in water, ωB97M-V's barriers are 13 kJ/mol (17%) off on average, which is over a hundredfold in rate. It orders 49 of 53 clearly different pairs of molecules' rates rightly, but its differences are about as far off as the measured ones are large. Against 19 etch rates of Si, Ge and their compounds, each taken as one site's barrier, it's 27 kJ/mol (30%) off, and orders only 16 of 21 clear pairs rightly, so it doesn't predict selectivities. Its 22 activation energies are 30 kJ/mol (51%) too low on average. No molecule tested an oxidation, fluoride's attack on Si, or any bond of Si or Ge but Si–O, and nothing tested HfO₂, ZrO₂, a low-k film or any III–V compound but AlN. In our own tests, three new searches in place of the one, with an earlier and less thorough way of following them up, moved 102 barriers by 4 kJ/mol (6%) on average, 13 of them by over 10, and by at most 26. Converging and vibrating the structures again in a triple-zeta basis on every atom moved 21 smaller cases' barriers by 1.2 kJ/mol (1.4%) on average, and by at most 4. The forces leave out the grid's response. Adding it, on a finer grid, moved 34 structures' free energies by 0.3 kJ/mol on average (0.4% of a typical barrier), and by at most 3.", "separate_reactants": {"about": "The zero of every level is the cluster alone at 1 mol/L, and the etchant together with its waters at 1 mol/L, each in the continuum.", "cluster": {"centre": "Sb5", "centre's_charge": 1.59, "centre's_neighbours": [{"atoms": "Sb5–O4", "group": "O(Sb), which leaves", "length_ang": 2.007, "bond_order": 0.71, "charge": -1.02, "hydrogen_bonds_accepted": 0}, {"atoms": "Sb5–O6", "group": "OH", "length_ang": 2.016, "bond_order": 0.71, "charge": -0.96, "hydrogen_bonds_accepted": 0, "angle_from_the_leaving_atom": 95}, {"atoms": "Sb5–O7", "group": "OH", "length_ang": 2.015, "bond_order": 0.71, "charge": -0.96, "hydrogen_bonds_accepted": 0, "angle_from_the_leaving_atom": 95}], "highest_filled_eV": -9.586, "lowest_empty_eV": 0.542}, "etchant_with_its_waters": {"molecules": "F⁻ + 3 H₂O", "highest_filled_eV": -11.043, "imaginary_modes_counted_as_real_per_cm": ["44i"]}}, "mechanism": "associative: the centre takes a new group, and the bond breaks afterwards", "lowest_path_found": [{"point": "the reactants' complex", "molecules": "Sb₂H₄O₅ + F⁻ + 3 H₂O", "free_energy_at_25_C_kJ_per_mol": {"ωB97M-V": 30.1, "PBE0-D3(BJ)": 24.8, "r²SCAN-D4": 18.7, "LC-ωPBE-D3(BJ)": 33.3, "ωB97M-V in C-PCM": 23.5}, "energy_without_thermal_terms_by_ωB97M-V_kJ_per_mol": -56.2, "centre": "Sb5", "centre's_charge": 1.59, "centre's_neighbours": [{"atoms": "Sb5–O4", "group": "O(Sb), which leaves", "length_ang": 2.013, "bond_order": 0.7, "charge": -1.0, "hydrogen_bonds_accepted": 1}, {"atoms": "Sb5–O6", "group": "OH", "length_ang": 2.039, "bond_order": 0.67, "charge": -0.9, "hydrogen_bonds_accepted": 1, "angle_from_the_leaving_atom": 94}, {"atoms": "Sb5–O7", "group": "OH", "length_ang": 2.005, "bond_order": 0.73, "charge": -0.92, "hydrogen_bonds_accepted": 1, "angle_from_the_leaving_atom": 95}]}, {"point": "saddle 1", "what": "Between the two ends of its descents, Sb5–F8 forms.", "unstable_mode_per_cm": "62i", "that_mode_mostly_changes": ["Sb5–F8"], "free_energy_at_25_C_kJ_per_mol": {"ωB97M-V": 31.1, "PBE0-D3(BJ)": 27.8, "r²SCAN-D4": 21.1, "LC-ωPBE-D3(BJ)": 34.0, "ωB97M-V in C-PCM": 18.6}, "energy_without_thermal_terms_by_ωB97M-V_kJ_per_mol": -47.2, "centre": "Sb5", "centre's_charge": 1.59, "centre's_neighbours": [{"atoms": "Sb5–O4", "group": "O(Sb), which leaves", "length_ang": 2.008, "bond_order": 0.69, "charge": -1.0, "hydrogen_bonds_accepted": 1}, {"atoms": "Sb5–O6", "group": "OH", "length_ang": 2.022, "bond_order": 0.69, "charge": -0.91, "hydrogen_bonds_accepted": 1, "angle_from_the_leaving_atom": 97}, {"atoms": "Sb5–O7", "group": "OH", "length_ang": 2.027, "bond_order": 0.69, "charge": -0.95, "hydrogen_bonds_accepted": 0, "angle_from_the_leaving_atom": 93}, {"atoms": "Sb5–F8", "group": "F", "length_ang": 2.986, "bond_order": 0.05, "charge": -0.71, "hydrogen_bonds_accepted": 3, "angle_from_the_leaving_atom": 87}]}, {"point": "intermediate 1", "what": "an adduct", "molecules": "Sb₂H₄O₅F⁻ + 3 H₂O", "free_energy_at_25_C_kJ_per_mol": {"ωB97M-V": 19.6, "PBE0-D3(BJ)": 20.3, "r²SCAN-D4": 12.4, "LC-ωPBE-D3(BJ)": 24.3, "ωB97M-V in C-PCM": 5.0}, "energy_without_thermal_terms_by_ωB97M-V_kJ_per_mol": -55.2, "centre": "Sb5", "centre's_charge": 1.59, "centre's_neighbours": [{"atoms": "Sb5–O4", "group": "O(Sb), which leaves", "length_ang": 2.007, "bond_order": 0.69, "charge": -0.99, "hydrogen_bonds_accepted": 1}, {"atoms": "Sb5–O6", "group": "OH", "length_ang": 2.106, "bond_order": 0.55, "charge": -0.94, "hydrogen_bonds_accepted": 1, "angle_from_the_leaving_atom": 86}, {"atoms": "Sb5–O7", "group": "OH", "length_ang": 2.046, "bond_order": 0.65, "charge": -0.9, "hydrogen_bonds_accepted": 1, "angle_from_the_leaving_atom": 98}, {"atoms": "Sb5–F8", "group": "F", "length_ang": 2.335, "bond_order": 0.24, "charge": -0.68, "hydrogen_bonds_accepted": 2, "angle_from_the_leaving_atom": 84}]}, {"point": "saddle 2", "what": "Between the two ends of its descents, H12 moves from O9 to O10 and H19 moves from O10 to O4.", "unstable_mode_per_cm": "874i", "that_mode_mostly_changes": ["O10–H12", "O9–H12"], "free_energy_at_25_C_kJ_per_mol": {"ωB97M-V": 66.0, "PBE0-D3(BJ)": 55.6, "r²SCAN-D4": 42.3, "LC-ωPBE-D3(BJ)": 68.1, "ωB97M-V in C-PCM": 41.0}, "energy_without_thermal_terms_by_ωB97M-V_kJ_per_mol": -2.4, "centre": "Sb5", "centre's_charge": 1.62, "centre's_neighbours": [{"atoms": "Sb5–O4", "group": "OH(Sb), which leaves", "length_ang": 2.479, "bond_order": 0.23, "charge": -0.9, "hydrogen_bonds_accepted": 0}, {"atoms": "Sb5–O6", "group": "OH", "length_ang": 2.021, "bond_order": 0.69, "charge": -0.93, "hydrogen_bonds_accepted": 1, "angle_from_the_leaving_atom": 82}, {"atoms": "Sb5–O7", "group": "OH", "length_ang": 2.006, "bond_order": 0.72, "charge": -0.96, "hydrogen_bonds_accepted": 0, "angle_from_the_leaving_atom": 89}, {"atoms": "Sb5–F8", "group": "F", "length_ang": 2.062, "bond_order": 0.45, "charge": -0.71, "hydrogen_bonds_accepted": 0, "angle_from_the_leaving_atom": 166}], "other_changing_bonds": [{"atoms": "O9–H12", "length_ang": 1.212, "bond_order": 0.43}, {"atoms": "O10–H12", "length_ang": 1.209, "bond_order": 0.43}, {"atoms": "O10–H19", "length_ang": 1.62, "bond_order": 0.16}]}, {"point": "intermediate 2", "what": "an adduct", "molecules": "Sb₂H₄O₅F⁻ + 3 H₂O", "free_energy_at_25_C_kJ_per_mol": {"ωB97M-V": 57.9, "PBE0-D3(BJ)": 53.1, "r²SCAN-D4": 41.8, "LC-ωPBE-D3(BJ)": 63.0, "ωB97M-V in C-PCM": 38.3}, "energy_without_thermal_terms_by_ωB97M-V_kJ_per_mol": -18.3, "centre": "Sb5", "centre's_charge": 1.61, "centre's_neighbours": [{"atoms": "Sb5–O4", "group": "OH(Sb), which leaves", "length_ang": 2.416, "bond_order": 0.26, "charge": -0.88, "hydrogen_bonds_accepted": 0}, {"atoms": "Sb5–O6", "group": "OH", "length_ang": 2.008, "bond_order": 0.71, "charge": -0.93, "hydrogen_bonds_accepted": 1, "angle_from_the_leaving_atom": 83}, {"atoms": "Sb5–O7", "group": "OH", "length_ang": 2.021, "bond_order": 0.69, "charge": -0.92, "hydrogen_bonds_accepted": 1, "angle_from_the_leaving_atom": 86}, {"atoms": "Sb5–F8", "group": "F", "length_ang": 2.066, "bond_order": 0.45, "charge": -0.71, "hydrogen_bonds_accepted": 0, "angle_from_the_leaving_atom": 166}]}, {"point": "saddle 3", "what": "Between the two ends of its descents, H14 moves from O6 to O1.", "unstable_mode_per_cm": "779i", "that_mode_mostly_changes": ["O6–H14", "O1–H14"], "free_energy_at_25_C_kJ_per_mol": {"ωB97M-V": 62.0, "PBE0-D3(BJ)": 54.4, "r²SCAN-D4": 42.0, "LC-ωPBE-D3(BJ)": 64.3, "ωB97M-V in C-PCM": 43.7}, "energy_without_thermal_terms_by_ωB97M-V_kJ_per_mol": -3.1, "centre": "Sb5", "centre's_charge": 1.57, "centre's_neighbours": [{"atoms": "Sb5–O4", "group": "OH(Sb), which leaves", "length_ang": 2.546, "bond_order": 0.19, "charge": -0.88, "hydrogen_bonds_accepted": 0}, {"atoms": "Sb5–O6", "group": "O", "length_ang": 1.952, "bond_order": 0.85, "charge": -1.02, "hydrogen_bonds_accepted": 2, "angle_from_the_leaving_atom": 83}, {"atoms": "Sb5–O7", "group": "OH", "length_ang": 2.04, "bond_order": 0.65, "charge": -0.93, "hydrogen_bonds_accepted": 1, "angle_from_the_leaving_atom": 84}, {"atoms": "Sb5–F8", "group": "F", "length_ang": 2.068, "bond_order": 0.45, "charge": -0.71, "hydrogen_bonds_accepted": 0, "angle_from_the_leaving_atom": 168}], "other_changing_bonds": [{"atoms": "O1–H14", "length_ang": 1.162, "bond_order": 0.48}, {"atoms": "O6–H14", "length_ang": 1.275, "bond_order": 0.37}]}, {"point": "intermediate 3", "what": "an adduct", "molecules": "Sb₂H₄O₅F⁻ + 3 H₂O", "free_energy_at_25_C_kJ_per_mol": {"ωB97M-V": 60.7, "PBE0-D3(BJ)": 55.3, "r²SCAN-D4": 45.8, "LC-ωPBE-D3(BJ)": 62.9, "ωB97M-V in C-PCM": 39.6}, "energy_without_thermal_terms_by_ωB97M-V_kJ_per_mol": -11.1, "centre": "Sb5", "centre's_charge": 1.56, "centre's_neighbours": [{"atoms": "Sb5–O4", "group": "OH(Sb), which leaves", "length_ang": 2.56, "bond_order": 0.19, "charge": -0.9, "hydrogen_bonds_accepted": 0}, {"atoms": "Sb5–O6", "group": "O", "length_ang": 1.931, "bond_order": 0.91, "charge": -1.01, "hydrogen_bonds_accepted": 3, "angle_from_the_leaving_atom": 86}, {"atoms": "Sb5–O7", "group": "OH", "length_ang": 2.055, "bond_order": 0.63, "charge": -0.9, "hydrogen_bonds_accepted": 1, "angle_from_the_leaving_atom": 85}, {"atoms": "Sb5–F8", "group": "F", "length_ang": 2.103, "bond_order": 0.42, "charge": -0.7, "hydrogen_bonds_accepted": 1, "angle_from_the_leaving_atom": 172}]}, {"point": "held point 1", "what": "No lower saddle was found for this part, in which Sb5–O4 breaks. In its place this is the structure relaxed with O4–Sb5 held apart, from which DFT falls to the bonded side when it's let go.", "force_left_on_that_bond_eV_per_ang": 0.04, "free_energy_at_25_C_kJ_per_mol": {"ωB97M-V": 53.7, "PBE0-D3(BJ)": 49.5, "r²SCAN-D4": 41.4, "LC-ωPBE-D3(BJ)": 54.4, "ωB97M-V in C-PCM": 41.6}, "energy_without_thermal_terms_by_ωB97M-V_kJ_per_mol": -9.7, "note": "By ωB97M-V, with the thermal terms, it lies under a neighbouring minimum, and so is no barrier from that side.", "centre": "Sb5", "centre's_charge": 1.6, "centre's_neighbours": [{"atoms": "Sb5–O4", "group": "OH(Sb), which leaves", "length_ang": 3.649, "bond_order": 0, "charge": -0.9, "hydrogen_bonds_accepted": 1}, {"atoms": "Sb5–O6", "group": "O", "length_ang": 1.916, "bond_order": 0.96, "charge": -1.02, "hydrogen_bonds_accepted": 3, "angle_from_the_leaving_atom": 78}, {"atoms": "Sb5–O7", "group": "OH", "length_ang": 2.045, "bond_order": 0.65, "charge": -0.9, "hydrogen_bonds_accepted": 1, "angle_from_the_leaving_atom": 77}, {"atoms": "Sb5–F8", "group": "F", "length_ang": 2.036, "bond_order": 0.49, "charge": -0.69, "hydrogen_bonds_accepted": 0, "angle_from_the_leaving_atom": 165}], "other_imaginary_modes_counted_as_real_per_cm": ["14i"]}, {"point": "the products' complex", "molecules": "SbH₃O₃F⁻ + SbH₃O₃ + 2 H₂O", "free_energy_at_25_C_kJ_per_mol": {"ωB97M-V": 37.2, "PBE0-D3(BJ)": 36.0, "r²SCAN-D4": 26.2, "LC-ωPBE-D3(BJ)": 40.9, "ωB97M-V in C-PCM": 12.4}, "energy_without_thermal_terms_by_ωB97M-V_kJ_per_mol": -31.1, "centre": "Sb5", "centre's_charge": 1.6, "centre's_neighbours": [{"atoms": "Sb5–O4", "group": "OH(Sb), which leaves", "length_ang": 3.816, "bond_order": 0, "charge": -0.89, "hydrogen_bonds_accepted": 2}, {"atoms": "Sb5–O6", "group": "OH", "length_ang": 2.051, "bond_order": 0.63, "charge": -0.88, "hydrogen_bonds_accepted": 2}, {"atoms": "Sb5–O7", "group": "OH", "length_ang": 2.023, "bond_order": 0.69, "charge": -0.95, "hydrogen_bonds_accepted": 0}, {"atoms": "Sb5–F8", "group": "F", "length_ang": 2.156, "bond_order": 0.37, "charge": -0.75, "hydrogen_bonds_accepted": 0}, {"atoms": "Sb5–O11", "group": "OH", "length_ang": 2.192, "bond_order": 0.46, "charge": -0.89, "hydrogen_bonds_accepted": 2}], "imaginary_modes_counted_as_real_per_cm": ["4i"]}], "barrier": {"at_25_C_kJ_per_mol": {"ωB97M-V": 66.0, "PBE0-D3(BJ)": 55.6, "r²SCAN-D4": 45.8, "LC-ωPBE-D3(BJ)": 68.1, "ωB97M-V in C-PCM": 43.7}, "range_over_the_methods_kJ_per_mol": 24.4, "that_range_as_percent_of_ωB97M-V's_barrier": 37, "by_ωB97M-V_it_runs": "from the separate reactants to saddle 2", "its_parts_by_ωB97M-V_kJ_per_mol": {"energy_in_a_vacuum": -124.8, "the_continuum": 122.4, "zero_point_energy": 2.0, "thermal_enthalpy": -8.0, "minus_T_times_entropy": 74.4}, "the_same_rise_by_the_structures'_B3LYP-D4_kJ_per_mol": 56.3}, "rates": [{"celsius": 25, "barrier_by_ωB97M-V_kJ_per_mol": 66.0, "log10_of_the_rate_per_second_with_1_mol_per_L_of_etchant": {"ωB97M-V": 1.2, "PBE0-D3(BJ)": 3.1, "r²SCAN-D4": 4.8, "LC-ωPBE-D3(BJ)": 0.9, "ωB97M-V in C-PCM": 5.1}, "log10_of_the_dilute_rate_constant_from_the_separate_reactants_by_ωB97M-V_L_per_mol_s": 1.2}, {"celsius": 80, "barrier_by_ωB97M-V_kJ_per_mol": 79.2, "log10_of_the_rate_per_second_with_1_mol_per_L_of_etchant": {"ωB97M-V": 1.2, "PBE0-D3(BJ)": 2.7, "r²SCAN-D4": 4.4, "LC-ωPBE-D3(BJ)": 0.8, "ωB97M-V in C-PCM": 4.6}}], "another_path": {"mechanism": "associative: the centre takes a new group, and the bond breaks afterwards", "points": ["the reactants' complex", "saddle 1", "intermediate 1", {"point": "saddle 4", "what": "Between the two ends of its descents, H14 moves from O10 to O4 and H18 moves from O6 to O10.", "unstable_mode_per_cm": "899i", "that_mode_mostly_changes": ["O10–H18", "O6–H18"], "free_energy_at_25_C_kJ_per_mol": {"ωB97M-V": 70.9, "PBE0-D3(BJ)": 64.1, "r²SCAN-D4": 49.4, "LC-ωPBE-D3(BJ)": 73.6, "ωB97M-V in C-PCM": 49.7}, "energy_without_thermal_terms_by_ωB97M-V_kJ_per_mol": 5.5, "centre": "Sb5", "centre's_charge": 1.59, "centre's_neighbours": [{"atoms": "Sb5–O4", "group": "OH(Sb), which leaves", "length_ang": 2.4, "bond_order": 0.28, "charge": -0.89, "hydrogen_bonds_accepted": 0}, {"atoms": "Sb5–O6", "group": "OH", "length_ang": 1.962, "bond_order": 0.84, "charge": -0.99, "hydrogen_bonds_accepted": 1, "angle_from_the_leaving_atom": 84}, {"atoms": "Sb5–O7", "group": "OH", "length_ang": 2.07, "bond_order": 0.59, "charge": -0.86, "hydrogen_bonds_accepted": 2, "angle_from_the_leaving_atom": 80}, {"atoms": "Sb5–F8", "group": "F", "length_ang": 2.104, "bond_order": 0.42, "charge": -0.7, "hydrogen_bonds_accepted": 1, "angle_from_the_leaving_atom": 162}], "other_changing_bonds": [{"atoms": "O6–H18", "length_ang": 1.194, "bond_order": 0.45}, {"atoms": "O10–H14", "length_ang": 1.623, "bond_order": 0.15}, {"atoms": "O10–H18", "length_ang": 1.232, "bond_order": 0.41}]}, "intermediate 3", "held point 1", "the products' complex"], "barrier_at_25_C_kJ_per_mol": {"ωB97M-V": 70.9, "PBE0-D3(BJ)": 64.1, "r²SCAN-D4": 49.4, "LC-ωPBE-D3(BJ)": 73.6, "ωB97M-V in C-PCM": 49.7}}, "other_minima": [{"point": "intermediate 4", "what": "an adduct", "molecules": "Sb₂H₆O₆ + F⁻ + 2 H₂O", "free_energy_at_25_C_kJ_per_mol": {"ωB97M-V": 33.9, "PBE0-D3(BJ)": 31.0, "r²SCAN-D4": 26.2, "LC-ωPBE-D3(BJ)": 36.6, "ωB97M-V in C-PCM": 22.3}, "energy_without_thermal_terms_by_ωB97M-V_kJ_per_mol": -43.5, "centre": "Sb5", "centre's_charge": 1.59, "centre's_neighbours": [{"atoms": "Sb5–O4", "group": "O(Sb), which leaves", "length_ang": 2.007, "bond_order": 0.7, "charge": -0.99, "hydrogen_bonds_accepted": 1}, {"atoms": "Sb5–O6", "group": "OH", "length_ang": 2.032, "bond_order": 0.67, "charge": -0.9, "hydrogen_bonds_accepted": 1, "angle_from_the_leaving_atom": 96}, {"atoms": "Sb5–O7", "group": "OH", "length_ang": 2.066, "bond_order": 0.62, "charge": -0.91, "hydrogen_bonds_accepted": 1, "angle_from_the_leaving_atom": 93}, {"atoms": "Sb5–O11", "group": "OH₂", "length_ang": 2.675, "bond_order": 0.15, "charge": -0.81, "hydrogen_bonds_accepted": 0, "angle_from_the_leaving_atom": 87}]}], "net_reaction": {"about": "That bond's reaction with the neutral reagent, between separate molecules in the continuum with no explicit water, each at 1 mol/L but for water, which is pure. Against eight measured equilibria, ωB97M-V's net reactions are 28 kJ/mol (109%) too favourable for the four in which HF replaces a borate's OH, and 6 (47%) off on average for the rest. Against the NBS tables (Wagman et al., J. Phys. Chem. Ref. Data 11, Suppl. 2, 1982), ωB97M-V in SMD hydrates a lone HF 14 kJ/mol (43%) too weakly, and a water 4 kJ/mol (16%) too strongly, which by itself makes the side with HF too high.", "smiles": "F + [OH][Sb]([OH])[O][Sb]([OH])[OH] >> [OH][Sb]([OH])[F] + [OH][Sb]([OH])[OH]", "free_energy_at_25_C_kJ_per_mol": {"ωB97M-V": -41.8, "PBE0-D3(BJ)": -38.1, "r²SCAN-D4": -45.4, "LC-ωPBE-D3(BJ)": -39.9, "CCSD(T)": -36.3, "ωB97M-V in C-PCM": -29.0}, "energy_without_thermal_terms_by_ωB97M-V_kJ_per_mol": -21.4}, "other_saddles_or_held_points": {"about": "These are the structures' own B3LYP-D4 energies, with no thermal terms, above the reactants' complex. None is on the paths above.", "list": [{"between": ["intermediate 4", "intermediate 1"], "is_a_saddle": true, "energy_kJ_per_mol": 35.7, "changing_bonds_ang": ["Sb–O 3.12"]}, {"between": ["the products' complex", "an adduct"], "is_a_saddle": true, "energy_kJ_per_mol": 35.8, "changing_bonds_ang": ["O–Sb 2.65", "Sb–F 2.83"]}, {"between": ["the reactants' complex", "an adduct"], "is_a_saddle": true, "energy_kJ_per_mol": 57.0, "changing_bonds_ang": ["O–H 1.16", "O–H 1.24", "Sb–O 2.48", "F–H 1.11", "O–H 1.26"]}, {"between": ["the products' complex", "intermediate 2"], "is_a_saddle": false, "energy_kJ_per_mol": 63.6, "changing_bonds_ang": ["O–Sb 3.65"]}, {"between": ["an adduct", "an adduct"], "is_a_saddle": true, "energy_kJ_per_mol": 70.7, "changing_bonds_ang": ["O–H 1.32", "F–H 1.19", "O–H 1.13", "O–H 1.16"]}]}, "starts_in_the_search": 9537, "series": ["M(OH)₂–OM(OH)₂, in which what changes is the element M", "Sb(OH)₂–OSb(OH)₂ with each etchant"], "structures_ang": {"the separate cluster": ["O -0.974 -0.577 1.499", "Sb 0.594 0.703 1.601", "O -0.220 1.801 0.088", "O 1.659 -0.479 0.419", "Sb 1.257 -1.347 -1.345", "O -0.499 -2.141 -0.751", "O 0.483 0.318 -2.175", "H -1.736 -0.275 2.020", "H 0.125 2.710 0.091", "H -0.848 -1.631 0.017", "H 0.157 0.918 -1.462"], "the reactants' complex": ["O -2.281 -2.043 -2.028", "Sb -0.297 -2.012 -1.697", "O -0.413 -2.167 0.317", "O -0.166 -0.007 -1.677", "Sb -1.259 1.369 -0.694", "O -3.042 0.483 -1.133", "O -1.348 0.348 1.029", "F 0.644 0.911 2.563", "O 1.561 2.584 0.751", "O 2.468 0.417 -0.868", "O 1.944 -1.080 1.438", "H -2.680 -1.199 -1.708", "H -0.862 -1.357 0.669", "H -3.505 0.967 -1.838", "H -0.596 0.597 1.651", "H 1.216 1.999 1.476", "H 1.950 1.944 0.117", "H 1.577 0.316 -1.275", "H 2.403 -0.152 -0.064", "H 1.492 -0.337 1.922", "H 1.195 -1.583 1.046"], "saddle 1": ["O 1.063 -0.702 1.615", "Sb -0.102 0.764 2.351", "O -1.677 -0.390 2.842", "O -0.836 1.313 0.567", "Sb -1.865 0.339 -0.855", "O -2.413 -1.233 0.293", "O -3.629 1.179 -0.319", "F -0.001 -1.951 -0.409", "O 1.320 2.652 -0.597", "O 2.909 0.362 -0.191", "O 1.650 -1.108 -2.199", "H 0.629 -1.210 0.867", "H -2.062 -0.768 2.014", "H -1.641 -1.836 0.171", "H -3.874 1.890 -0.934", "H 0.495 2.265 -0.226", "H 0.998 -1.486 -1.539", "H 2.342 0.023 0.542", "H 1.965 1.917 -0.492", "H 2.586 -0.151 -0.968", "H 2.145 -1.871 -2.534"], "intermediate 1": ["O 0.835 1.294 2.206", "Sb 2.120 1.314 0.639", "O 3.329 -0.125 1.347", "O 1.020 0.068 -0.473", "Sb 0.056 -1.635 -0.027", "O 1.908 -2.324 0.701", "O -0.354 -1.219 1.935", "F -1.870 -0.331 -0.240", "O 0.413 0.886 -3.018", "O -1.625 2.054 0.983", "O -2.360 0.440 -2.693", "H 0.450 0.387 2.287", "H 2.883 -1.005 1.218", "H 1.801 -3.130 1.232", "H -1.282 -0.937 2.000", "H -0.560 0.755 -3.015", "H 0.680 0.608 -2.109", "H -0.778 1.920 1.460", "H -1.753 1.196 0.514", "H -2.222 0.113 -1.764", "H -2.691 -0.328 -3.183"], "saddle 2": ["O -2.387 0.142 0.565", "Sb -1.734 2.016 0.211", "O -0.571 2.219 1.811", "O -0.282 1.401 -1.078", "Sb -0.425 -0.387 -2.789", "O 0.751 -1.371 -1.473", "O -2.170 -0.964 -1.986", "F -0.537 -2.168 -3.824", "O 1.168 0.237 2.125", "O 2.012 0.591 -0.105", "O -0.405 -1.661 1.083", "H 1.689 0.429 1.049", "H 0.079 1.468 1.975", "H 1.371 -0.727 -1.040", "H -1.667 -0.492 0.835", "H 1.838 0.211 2.822", "H -2.330 -0.565 -1.098", "H 2.813 1.128 -0.165", "H 0.620 1.217 -0.650", "H 0.218 -1.056 1.569", "H -0.052 -1.669 0.164"], "intermediate 2": ["O 1.289 -0.342 -1.842", "Sb 2.773 -0.633 -0.672", "O 1.609 -1.447 0.820", "O 2.549 1.282 0.143", "Sb 0.489 2.331 0.844", "O -0.178 1.668 -0.930", "O 0.150 0.628 1.879", "F -1.481 2.812 1.244", "O -2.372 -0.471 1.674", "O -0.740 -2.004 -1.836", "O -2.422 0.087 -1.082", "H -1.482 -0.071 1.820", "H 2.156 -1.896 1.486", "H 0.402 0.930 -1.305", "H 0.707 -0.120 1.543", "H 3.259 1.508 0.768", "H -2.516 -0.317 0.713", "H -0.634 -2.580 -1.064", "H 0.073 -1.402 -1.819", "H -1.937 -0.716 -1.386", "H -1.694 0.752 -0.999"], "saddle 3": ["O 1.181 -0.176 -1.797", "Sb 2.703 -0.612 -0.655", "O 1.502 -1.373 0.814", "O 2.610 1.280 0.147", "Sb 0.414 2.403 0.779", "O -0.210 1.608 -0.891", "O 0.157 0.765 1.967", "F -1.522 2.918 1.290", "O -2.335 -0.412 1.759", "O -0.709 -2.066 -2.031", "O -2.353 0.014 -1.004", "H -1.464 0.027 1.912", "H 2.006 -1.927 1.433", "H 0.531 0.685 -1.363", "H 0.673 0.001 1.613", "H 3.290 1.432 0.826", "H -2.448 -0.322 0.785", "H -0.556 -2.712 -1.326", "H 0.044 -1.414 -1.945", "H -1.921 -0.784 -1.377", "H -1.595 0.665 -0.935"], "intermediate 3": ["O -2.371 -0.593 -2.449", "Sb -0.496 -0.112 -2.951", "O -0.317 1.511 -1.801", "O 0.213 -1.373 -1.511", "Sb -0.443 -1.149 0.954", "O -0.127 0.742 0.721", "O -2.364 -1.022 0.236", "F -1.237 -0.839 2.876", "O 2.422 1.216 0.371", "O 2.902 -0.952 -1.193", "O -1.539 1.985 2.598", "H -2.433 -0.740 -1.467", "H -0.282 1.246 -0.827", "H 1.203 -1.307 -1.449", "H -2.850 -1.844 0.414", "H 2.853 1.207 1.238", "H 1.438 1.049 0.558", "H 2.807 -0.172 -0.583", "H 3.335 -1.638 -0.662", "H -0.994 1.621 1.839", "H -1.721 1.165 3.089"], "held point 1": ["O -2.316 -0.111 -1.776", "Sb -0.590 0.214 -2.739", "O 0.281 1.355 -1.369", "O 0.339 -1.447 -2.001", "Sb -0.281 -1.256 1.589", "O 0.171 0.556 1.162", "O -2.153 -1.078 0.786", "F -1.004 -0.802 3.437", "O -1.785 2.336 1.453", "O 2.793 0.839 1.001", "O 2.848 -1.323 -0.811", "H -2.207 -0.446 -0.847", "H 0.212 1.000 -0.430", "H 0.279 -2.192 -2.623", "H -2.619 -1.931 0.785", "H -2.460 2.055 0.818", "H -1.058 1.653 1.357", "H 2.957 1.672 0.535", "H 1.793 0.784 1.099", "H 2.848 -0.551 -0.203", "H 1.953 -1.327 -1.222"], "the products' complex": ["O -2.198 -0.930 0.129", "Sb -1.581 -1.066 -1.773", "O -1.939 0.845 -2.271", "O 0.382 -0.840 -1.396", "Sb 1.079 0.457 2.124", "O -0.920 0.816 1.843", "O 1.048 -1.423 1.377", "F 0.349 -0.502 3.912", "O 2.351 -2.578 -2.051", "O -1.097 2.605 -0.307", "O 1.137 1.203 0.064", "H -1.695 -0.282 0.685", "H -1.667 1.487 -1.564", "H -1.375 0.616 2.677", "H 0.833 -1.409 0.421", "H 1.630 -1.942 -1.807", "H 2.594 -3.000 -1.215", "H -1.443 2.191 0.509", "H -0.173 2.237 -0.290", "H 2.037 1.504 -0.138", "H 0.648 0.012 -0.928"], "saddle 4": ["O 1.040 -1.307 2.884", "Sb -0.120 -2.661 1.975", "O 1.108 -3.077 0.446", "O -1.176 -1.289 0.891", "Sb -1.107 -0.843 -1.466", "O -1.511 1.002 -0.934", "O 0.917 -0.788 -1.034", "F -0.511 -0.123 -3.351", "O 0.067 2.552 -2.470", "O -1.175 1.248 1.450", "O 1.480 0.806 1.151", "H 1.277 -0.553 2.283", "H 1.196 -2.286 -0.144", "H -1.213 -0.369 1.317", "H 1.418 -0.600 -1.845", "H -0.525 2.079 -1.823", "H 0.188 1.857 -3.140", "H -1.393 1.193 0.238", "H -1.881 1.730 1.902", "H 0.572 1.145 1.344", "H 1.349 0.281 0.326"], "intermediate 4": ["O -1.500 -2.004 -2.496", "Sb -0.101 -2.127 -1.058", "O -1.354 -1.733 0.484", "O 0.498 -0.223 -1.247", "Sb -0.534 1.496 -1.328", "O -1.902 0.974 0.082", "O -1.934 0.705 -2.626", "F 1.966 0.367 2.231", "O 0.273 -1.574 2.768", "O 3.028 -0.178 -0.120", "O 0.581 2.120 1.022", "H -1.759 -1.054 -2.610", "H -1.685 -0.806 0.400", "H -1.613 1.352 0.930", "H -1.779 1.032 -3.527", "H -0.310 -1.634 1.978", "H 0.912 -0.843 2.557", "H 2.184 -0.165 -0.625", "H 2.718 0.001 0.804", "H 1.134 1.428 1.510", "H 1.178 2.868 0.873"]}, "run_times": ["search by a learned potential (OrbMol-v2) plus a model of solvation, 3 runs (10 to 21 atoms): 87 to 1,130 s each on 16 vCPUs (AMD EPYC, Intel Xeon).", "convergence of saddles, with the descents to their ends, by B3LYP-D4 in C-PCM water, in PySCF, 10 runs (21 atoms): 268 to 656 s each on 8 vCPUs (AMD EPYC, Intel Xeon).", "relaxation of the lowest candidates by B3LYP-D4 in C-PCM water, in PySCF, 6 runs (21 atoms): 286 to 434 s each on 8 vCPUs (AMD EPYC).", "vibrations by B3LYP-D4 in C-PCM water, in PySCF, 12 runs (11 to 21 atoms): 110 to 848 s each on 16 vCPUs (AMD EPYC, Intel Xeon).", "def2-TZVPD single points in PySCF, in four functionals in SMD water, and in ωB97M-V also in C-PCM and a vacuum, 20 runs (2 to 21 atoms): 11 to 1,248 s each on 4 vCPUs (AMD EPYC, Intel Xeon).", "relaxation of the lowest candidates by B3LYP-D4 in C-PCM water, in PySCF, 5 runs (2 to 11 atoms): 12 to 185 s each on 4 vCPUs (AMD EPYC, Intel Xeon).", "vibrations by B3LYP-D4 in C-PCM water, in PySCF, 4 runs (2 to 10 atoms): 7 to 75 s each on 4 vCPUs (AMD EPYC, Intel Xeon).", "search by a learned potential (OrbMol-v2) plus a model of solvation, 3 runs (2 to 7 atoms): 11 to 86 s each on 4 vCPUs (AMD EPYC)."]}